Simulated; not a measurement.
{"formula": "NiMnV4O12", "space_group": "C2", "property": "piezoelectric response", "method": {"name": "r²SCAN+U (U = 2.4 eV on Ni, 1.7 eV on Mn and 1 eV on V), from the Berry phases and stresses of strained cells, the Born charges and the vibrations at Γ, at 0 K, with those charges from Berry phases, and with the electronic permittivity in HSE06, in its magnetic order", "program": "dft", "known_error": "In our tests of r²SCAN on three crystals like wurtzite, d₃₃ was 2 to 20% from the measured one, and a soft crystal's coefficients, or those whose electrons' and atoms' parts largely cancel, can be much further off; none of those tests was on a magnet."}, "notes": ["Perturbation theory here doesn't take r²SCAN with spin, so the electronic permittivity, on which k² and g rest in part, is HSE06's. In our tests HSE06's electronic permittivity was 5% below the measured one in MnO, and 7 to 25% below PBEsol+U's in four oxides.", "The coefficients are the independent ones of one domain, in Voigt's notation, with x along a and y in the plane of a and b. e is for a held strain, and d for a free crystal. Both change sign in the inverted crystal.", "The remaining notes are on the crystal's structure and ground state.", "In our tests on oxides, the gap in r²SCAN with a U missed measured ones by 0.5 eV on average, and was about as often too wide as too narrow.", "r²SCAN+U can choose the wrong magnetic order, or give one to a crystal that really has none."], "structure": {"cell": {"a": 10.02, "b": 8.99, "c": 5.796, "beta": 110.91}, "sites": [["Ni", "2a", 0, -0.001, 0], ["Mn", "2b", 0, 0.828, 0.5], ["V", "4c", 0.2011, 0.3229, 0.9902], ["V", "4c", 0.2045, 0.5039, 0.4973], ["O", "4c", 0.1155, 0.9921, 0.3778], ["O", "4c", 0.1188, 0.8334, 0.9024], ["O", "4c", 0.1359, 0.4074, 0.696], ["O", "4c", 0.143, 0.423, 0.2], ["O", "4c", 0.1433, 0.1503, 0.9696], ["O", "4c", 0.1523, 0.6783, 0.4775]], "relaxed_in": "r²SCAN+U (U = 2.4 eV on Ni, 1.7 eV on Mn and 1 eV on V)", "starting_structure": "a calculated one from the Materials Project"}, "values": {"largest_longitudinal_e_C_per_m2": 0.12, "largest_longitudinal_d_pC_per_N": 1.7, "largest_shear_d_pC_per_N": 3.2, "size_of_hydrostatic_d_pC_per_N": 0.3, "largest_longitudinal_g_mV_m_per_N": 20.2, "largest_thickness_coupling_k2_percent": 0.2, "largest_shear_thickness_coupling_k2_percent": 0.3, "largest_clamped_film_e31f_C_per_m2": 0.11, "largest_harvesting_figure_GPa": 0.16, "e_C_per_m2": {"e14": -0.03, "e16": 0.01, "e21": 0.0, "e22": 0.05, "e23": 0.02, "e25": -0.08, "e34": 0.08, "e36": -0.04}, "d_pC_per_N": {"d14": -1.0, "d16": 0.0, "d21": -0.3, "d22": 0.5, "d23": 0.1, "d25": -2.5, "d34": 3.0, "d36": -0.5}, "elastic_constants_GPa": {"C11": 107, "C12": 47.6, "C13": 43.6, "C22": 87.8, "C23": 37.3, "C33": 114, "C44": 26.7, "C55": 32.8, "C66": 45.2, "C15": -0.8, "C25": -6.2, "C35": -0.7, "C46": -4.4}}, "ground_state": {"method": "r²SCAN+U", "program": "dft", "energy_above_hull_meV_per_atom": 1, "magnetic_order": "ferromagnetic"}, "notes_on_the_results": {"notes": ["The longitudinal e is largest in size along (x, y, z) = (−0.38, 0.64, 0.67), at +0.12 C/m². Of that, −0.01 comes from the electrons with the atoms held, and +0.13 from the atoms' shifts, to which the vibration at 154 cm⁻¹ (65% Mn, 20% O and 13% V, by kinetic energy) gives +0.08.", "A plate's most nearly longitudinal thickness vibration has a coupling k² of up to 0.2%, with the plate's normal along (x, y, z) = (−0.29, 0.71, 0.64). Along it, the static permittivity with the cell held is 9.1, and the stiffness against stretching is 105 GPa. A shear thickness vibration's k² is up to 0.3%, with the normal along (x, y, z) = (−0.22, 0.00, 0.97). Its motion is along (x, y, z) = (0.00, 1.00, 0.00), with an e of 0.09 C/m² in size and a stiffness at zero field of 29.6 GPa. The static permittivity along that normal is 11.0.", "In a film that its substrate holds in the plane, the transverse coefficient e₃₁,f, which is the charge on its faces for a stretch in the plane, is up to 0.11 C/m² in size, with the film's normal along (x, y, z) = (−0.29, 0.78, 0.55). With that normal, e₃₁,f is −0.11 C/m² for a stretch along (x, y, z) = (0.64, −0.27, 0.72), against −0.03 for one across that. Of the −0.11, +0.02 comes from the electrons with the atoms held, and −0.13 from the atoms' shifts, to which the vibration at 112 cm⁻¹ (47% O, 28% V and 22% Mn, by kinetic energy) gives −0.16. The harvesting figure e₃₁,f²/ε is up to 0.16 GPa, with the normal along (x, y, z) = (−0.23, 0.86, 0.46), where the film's relative permittivity is 8.4.", "In size, the largest longitudinal d is 1.7 pC/N, along (x, y, z) = (−0.33, 0.62, 0.71). The largest voltage coefficient g of a plate with electrodes on its faces, which is d over the free crystal's permittivity, both along its normal, is 20.2 mV m/N, along (x, y, z) = (−0.34, 0.67, 0.65). The largest shear coefficient of any cut is 3.2 pC/N in size, with the field along (x, y, z) = (−0.24, 0.00, 0.97), and the shear in a plane that contains the field. The hydrostatic coefficient, which is the polarisation that an equal pressure on all sides gives, is 0.3 pC/N in size. For a field along the polar axis, in whichever sense gives the larger result, the least of the three principal strain coefficients is −1.2 pC/N.", "For comparison, the crystal was relaxed again and calculated wholly in PBEsol, with a U of 3.9 eV on Mn, 6.2 eV on Ni and 2.4 eV on V. Its volume there is 0.9% larger. Its gap on the k-mesh is then 2.02 eV. That gives a largest longitudinal e of 0.14 C/m² and d of 2.3 pC/N. That relaxation, and any run in PBEsol with phonons or Berry phases, count in this record's times, but not in its values."]}, "run_times": {"this_property": ["r²SCAN+U finite-difference Γ-point phonons with their ground state (18 atoms, 60 k-points, spin-polarised): 17 min on 16 vCPUs (Intel Xeon).", "r²SCAN+U single point with Berry-phase polarisation, 64 runs (18 atoms, spin-polarised): from 27 s (5×5×5 k-mesh) to 1.8 min (150 k-points) on 16 vCPUs (Intel Xeon), summing to 66 min.", "HSE06 single point (18 atoms, 18 k-points, spin-polarised): 1.9 min on 16 vCPUs (Intel Xeon).", "HSE06 DFPT permittivity and Born charges with their ground state (18 atoms, 18 k-points, further k-points of its own for the field's response, spin-polarised): 3.0 min on 32 vCPUs (Intel Xeon).", "PBEsol+U single point, 2 runs (18 atoms, spin-polarised): 13 s (36 k-points) and 26 s (168 k-points) on 4 vCPUs.", "PBEsol+U relaxation (18 atoms, 36 k-points, spin-polarised, 5 steps): 53 s on 4 vCPUs (Intel Xeon Platinum 8488C).", "PBEsol+U single point with band energies, 3 runs (18 atoms, 168 k-points, spin-polarised): from 69 s (bands at 90 k-points) to 2.2 min (bands at 35 k-points) on 4 vCPUs (Intel Xeon), summing to 5.5 min.", "PBEsol+U DFPT Γ-point phonons, permittivity and Born charges with their ground state (18 atoms, 60 k-points, further k-points of its own for the field's response, spin-polarised): 3.4 min on 16 vCPUs (Intel Xeon).", "PBEsol+U single point with Berry-phase polarisation, 5 runs (18 atoms, 80 k-points, spin-polarised): 21 to 61 s each on 4 vCPUs, summing to 3.0 min.", "PBEsol+U single point with Berry-phase polarisation, 4 runs (18 atoms, 80 k-points, spin-polarised): 27 to 32 s each on 16 vCPUs (Intel Xeon), summing to 2.0 min.", "Together these used 26 vCPU-hours."]}}